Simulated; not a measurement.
{"material": "amorphous Hf₄₂Al₂₂La₁₉Zr₁₇ oxide", "nominal_atomic_percent": {"Al": 7.87, "Hf": 15.03, "La": 6.8, "O": 64.22, "Zr": 6.08}, "how_its_cells_were_made": "The learned potential PET-MAD-S 1.6 cooled 6 melts of about 100 atoms (starting temperature 4100 to 4500 K) at 90 to 99 K/ps, with its pressure corrected to DFT's, to 45% of their starting temperature, and then to 300 K in a few ps. VASP, in r²SCAN+rVV10 without spin, then relaxed each glass's atoms and volume at 0 K. Springs kept the hot anions from pairing. So fast a quench leaves more disorder than a real glass has, and the composition may really crystallise or unmix.", "cells": 6, "density": {"method": "The volume that VASP's r²SCAN+rVV10 gave after the learned potential's quench.", "known_error": "It was 4% from the measured density (root mean square) in 45 oxide glasses and dense films.", "g_per_cm3": 7.07}, "thermal_conductivity": {"method": "Calculated by the harmonic theory of Allen and Feldman, in r²SCAN+rVV10 without spin, by our plane-wave PAW DFT code. That relaxed each cell's atoms again at its volume, to 0.003 eV/Å, and found its force constants by perturbation theory, at 500 eV and Γ. They were interpolated to 4×4×4 wavevectors, with the long-ranged forces of the Born charges. A mode's diffusivity sums its couplings to the others by the heat flux, and we gave that sum's delta function a Gaussian's standard deviation of 1.1 to 1.2 meV, which is four spacings of the lower half of the modes. The modes have Bose–Einstein statistics, and the structure is frozen at every temperature. Anharmonicity, the long free paths of sound waves, any electrons' heat and a film's interfaces are left out.", "known_error": "It usually reads low, and it failed its check on films. For about 55 bulk oxide glasses at room temperature, it gave a median 0.8 of the measured value, and 0.65 to 1.1 for eight in ten. About a quarter of those were measured as diffusivities, which we multiplied by our own heat capacities. For 19 oxide and nitride films the median was 0.8 too, but that range was 0.5 to 1.6, and it predicted the changes between one laboratory's films no better than assuming none. In–Zn and In–Ga–Zn oxides read 0.45 to 0.75, and no oxide of Hf or Zr could be checked. Other temperatures are nearly unchecked, and the cold values can be much lower still, as Si₃N₄'s was at 100 K.", "numerical_tests": "In tests on three to fourteen oxide cells each, other k-points, a higher cutoff or HSE06 moved the value at 300 K by under 2%. Twice the atoms moved Al₂O₃'s by 2%, and SiO₂'s by −1 ± 8%. VASP's force constants, with our own sum, agreed within 3% in two cells.", "cautions": ["Some of these results are doubtful; see the notes after them."], "at_300_k_w_per_m_k": 0.83, "its_standard_error_over_the_cells": 0.007, "by_cell_at_300_k_w_per_m_k": {"1": 0.807, "2": 0.841, "3": 0.84, "4": 0.822, "5": 0.817, "6": 0.851}, "thermal_diffusivity_at_300_k_mm2_per_s": 0.34, "by_temperature_w_per_m_k": {"100 K": 0.39, "150 K": 0.552, "200 K": 0.676, "250 K": 0.766, "300 K": 0.83, "400 K": 0.91, "500 K": 0.955, "600 K": 0.981}, "notes_on_the_results": {"cautions": ["In cells 3, 5 and 6, some interpolated modes away from Γ are imaginary, and are left out."]}}, "minimum_thermal_conductivity": {"method": "Cahill and Pohl's formula, for comparison, with the speeds of sound from Voigt's averages of VASP's r²SCAN+rVV10 elastic constants. For those a learned potential proposed how the ions follow a strain.", "known_error": "For about 75 oxides and nitrides, the value at 300 K was a median 1.0 times the measured one, and 0.7 to 1.6 for eight in ten. Such cells' Young's moduli average about a fifth under the measured ones, so the speeds are probably a tenth low.", "longitudinal_and_transverse_speeds_km_per_s": [5.2, 2.7], "at_300_k_w_per_m_k": 0.96, "at_high_temperature_w_per_m_k": 1.1}, "thermodynamics": {"method": "Our harmonic sums over the same r²SCAN+rVV10 modes of our DFT code, at constant volume.", "known_error": "They weren't checked against measurements. They leave out anharmonicity, expansion, the glass transition and the configurational entropy.", "heat_capacity_j_per_g_k": {"100 K": 0.141, "150 K": 0.213, "200 K": 0.271, "250 K": 0.314, "300 K": 0.345, "400 K": 0.386, "500 K": 0.409, "600 K": 0.423}, "vibrational_entropy_at_300_k_j_per_k_and_mole_of_atoms": 19.6, "zero_point_energy_mev_per_atom": 68.9}, "vibrations": {"method": "Our sums over the same harmonic r²SCAN+rVV10 modes and Allen–Feldman diffusivities of our DFT code, with the cells pooled. A participation ratio is 1 where all atoms share a mode's energy equally.", "known_error": "They weren't checked against measurements. In four cells of various glasses, VASP's wavenumbers agreed within about 5 cm⁻¹ (root mean square). So small a cell describes the lowest band poorly, and overstates a localised mode's participation ratio.", "columns": ["per cent of the modes", "their mean diffusivity in mm²/s", "per cent of the conductivity at 300 K", "their mean participation ratio at Γ", "per cent of the infrared intensity at Γ, by the Born charges of every cell"], "by_wavenumber_per_cm": {"0 to 50": [1.6, 0.91, 5.6, 0.14, 0.2], "50 to 100": [7.7, 0.46, 13.7, 0.2, 1.0], "100 to 150": [9.5, 0.38, 13.7, 0.25, 2.1], "150 to 200": [8.4, 0.334, 10.3, 0.34, 3.7], "200 to 250": [8.0, 0.29, 8.2, 0.38, 7.3], "250 to 300": [7.8, 0.292, 7.8, 0.38, 10.5], "300 to 350": [7.4, 0.314, 7.5, 0.39, 12.8], "350 to 400": [7.2, 0.328, 7.1, 0.38, 11.4], "400 to 450": [7.0, 0.326, 6.4, 0.36, 9.9], "450 to 500": [6.8, 0.31, 5.4, 0.34, 10.7], "500 to 550": [6.3, 0.307, 4.6, 0.31, 9.4], "550 to 600": [5.4, 0.293, 3.4, 0.3, 6.5], "600 to 650": [4.2, 0.278, 2.3, 0.27, 4.3], "650 to 700": [3.7, 0.267, 1.7, 0.26, 3.1], "700 to 750": [3.6, 0.228, 1.3, 0.24, 2.5], "750 to 800": [3.1, 0.172, 0.8, 0.16, 2.4], "800 to 850": [1.6, 0.122, 0.2, 0.09, 1.4], "850 to 900": [0.6, 0.079, 0.1, 0.05, 0.9], "900 to 950": [0.1, 0.042, 0.0, 0.02, 0.1]}}, "dielectric_response": {"method": "Perturbation theory in r²SCAN+rVV10 by our DFT code, on a shifted 2×2×2 mesh, with the ions' part from the harmonic modes at Γ. One soft mode can dominate that part in a cell, so these are medians over every cell.", "known_error": "These weren't themselves checked against measurements. In 356 oxide cells both constants were a median 2% above those of a method in VASP, whose static constant erred by about 25% against measured oxides. That one was 1.6 to 1.8 times too high for five of nine films with much La or Zr, and only 0.4 to 0.6 of the four highest measured constants, those of Nb₂O₅, SrTa₂O₆, LaLuO₃ and a bismuth borate.", "electronic_dielectric_constant": 4.14, "static_dielectric_constant": 20.1, "mean_born_charges_e": {"Al": 2.97, "Hf": 4.86, "La": 4.21, "O": -2.42, "Zr": 5.0}}, "run_times": ["r²SCAN+rVV10 relaxation, perturbation theory with a field and Allen–Feldman sums in our DFT code, 6 runs (98 to 103 atoms): 660 to 1,098 s each on 16 vCPUs (AMD EPYC)."]}